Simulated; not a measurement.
{"formula": "Ag2RuF6", "space_group": "P4/mnc", "property": "refractive index and optical absorption", "method": {"name": "r²SCAN by independent particles, moved to HSE06's gap, without excitons, local fields, phonons or spin–orbit coupling", "program": "dft", "known_error": "We have no test on magnets, and in our tests on 54 other crystals with direct gaps over 1.2 eV, it missed the refractive index measured below the gap by 3% on average."}, "notes": ["The onsets share the error of HSE06's gap. In our one test on a magnet of a 4d or 5d metal HSE06's gap was about 2 eV wider than the measured one, and in 44 magnetic insulators of 3d metals it missed by 0.7 eV on average.", "The remaining notes are on the crystal's structure and ground state.", "r²SCAN can choose the wrong magnetic order, or give one to a crystal that really has none."], "caution": "Some of these results are doubtful; see the notes after them.", "values": {"refractive_index_at_long_wavelengths": 1.73, "electronic_permittivity": 3.0, "refractive_index_at_589_nm": 1.79, "refractive_index_at_589_nm_by_polarisation": {"across c": 1.77, "along c": 1.81}, "birefringence_at_long_wavelengths": 0.037, "birefringence_at_589_nm": 0.035, "abbe_number": null, "onset_of_direct_absorption_at_1_per_μm_eV": 3.14, "onset_above_band_gap_eV": 0.64, "onset_of_direct_absorption_at_10_per_μm_eV": 3.22, "direct_absorption_at_589_nm_per_μm": 0, "efficiency_of_an_ideal_solar_cell_0.5_μm_thick_by_direct_absorption_percent": 2.8}, "structure": {"cell": {"a": 5.857, "c": 7.698}, "sites": [["Ag", "4d", 0, 0.5, 0.25], ["Ru", "2a", 0, 0, 0], ["F", "4e", 0, 0, 0.244], ["F", "8h", 0.1482, 0.2989, 0]], "relaxed_in": "r²SCAN", "starting_structure": "a calculated one from the Alexandria database"}, "ground_state": {"method": "r²SCAN", "program": "dft", "energy_above_hull_meV_per_atom": 32, "magnetic_order": "antiferromagnetic"}, "notes_on_the_results": {"notes": ["Every transition is moved up by 1.81 eV, which makes the least direct gap 2.53 eV, as in HSE06. The band gap in HSE06 is 2.50 eV, and without phonons nothing is absorbed between the two.", "The transition across r²SCAN's least direct gap, at A, is forbidden or nearly so: its Kane energy 2|p|²/m is under 0.01 eV. No transition at that point up to 3.0 eV higher has a mean Kane energy of 1 eV.", "Direct absorption that is under 1 per μm, but can still matter in a thick piece, begins at the least direct gap of 2.53 eV.", "Some polarisation reaches 1 per μm at 3.14 eV, and at 3.25 eV all of them do, a spread of 0.11 eV. By axis, it is first reached at 3.14 eV across c and 3.25 eV along c.", "Up to 10 eV, the mean ε₂, smoothed by 0.1 eV, has peaks of 1.8 at 3.4 eV, 0.74 at 4.4 eV, 2.2 at 6.8 eV and 5.2 at 9.5 eV.", "The mean index rises by 0.0590 from 656 to 486 nm, for an Abbe number of 13.3, which doesn't count, since the crystal absorbs at or near those wavelengths.", "Sunlight (AM1.5G) offers 6.2 mA/cm² above the band gap of 2.50 eV, of which a film 500 nm thick on a mirror, with no reflection at its front, absorbs 1.4. With only the radiative loss of a perfect absorber with that gap, a film's efficiency would be 2.8%. That is as uncertain as the absorption near the edge.", "The shift exceeds the gap that it corrects, so the strength of the absorption near the edge is uncertain. Where that absorption is strong, the index is uncertain too, even at long wavelengths. In a magnet one shift for all transitions is crude, and those within an ion's own shell, which colour many such crystals, are missing.", "The remaining notes are on the crystal's structure and ground state.", "The crystal lies 32 meV per atom above another structure of this formula, one from OQMD in space group P4_2/mnm.", "Without a U, the gap in r²SCAN of a compound with moments on an open d shell can be several times too narrow.", "The ground state leaves out spin–orbit coupling, which is strong on Ru, and can change or remove the moments, and with them the order and any gap."]}, "run_times": {"this_property": ["HSE06 single point (18 atoms, 32 k-points, spin-polarised): 35 s on 16 vCPUs (Intel Xeon).", "r²SCAN single point with independent-particle optics (18 atoms, 150 k-points, 75-point k-mesh for the optics, 162 bands, k·p interpolation between the k-points, spin-polarised): 35 s on 16 vCPUs (AMD EPYC).", "r²SCAN single point with independent-particle optics (18 atoms, 150 k-points, 1 k-point for the optics, 34 empty bands, spin-polarised): 34 s on 16 vCPUs (AMD EPYC).", "Together these used 28 vCPU-minutes."]}}